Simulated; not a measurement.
{"property": "core-level binding energies and their shifts (XPS)", "surface": "bare monoclinic HfO₂(-111)", "species": "HBr (hydrogen bromide), after a reaction on the surface. It is split into Br (bonded to the surface's Hf) and H (bonded to the surface's O). Within the adsorbate 1 Br–H bond opened.", "structure_from": "r²SCAN+rVV10 in our DFT code relaxed it, after a search with a learned potential. That search was for the whole adsorbate and met this product on the way, so other products may lie lower, and the barrier to it wasn't calculated. In that functional it lies at -2.30 eV from the clean slab and the free adsorbate.", "series": ["Core levels of the products of the adsorption of the hydrides of Ge, As, Se and Br on bare monoclinic HfO₂(-111), changing the element", "Core levels of the products of the adsorption of the hydrogen halides on bare monoclinic HfO₂(-111), changing the halogen", "Core levels of the products of the adsorption of HBr on bare oxides, changing the oxide", "Core levels of the products of the adsorption of HBr on bare HfO₂, changing its form and face", "Core levels of the products of the adsorption of HBr on monoclinic HfO₂(-111), changing how the surface is ended"], "slab": "The slab was cut from the bulk crystal, with 3 trilayers, of which the lowest is held. Its back is bare and relaxed. Here its cell has 72 O, 36 Hf, Br and H in all, on 1.31 nm², which makes 0.76 of the added species per nm².", "definition": "A binding energy is the energy that takes one electron out of that atom's core shell, with the other electrons relaxed and the nuclei held, as in the main line of an X-ray photoelectron spectrum (XPS). It counts from the clean face's vacuum level, with the substrate's own lines held where they are on the clean face, as spectra are aligned in practice. A measured spectrum counts from the sample's Fermi level, and so lies several eV lower, so it's the distances between the lines here, the substrate's included, that compare with one. A shift is this line less the other, so that a positive one is a higher binding energy. Its initial-state part is the change in the depth of the shell's Kohn–Sham level without a hole, and its final-state part is the rest, which is negative where the hole is better screened. Satellites, multiplets and vibrations are left out.", "method": "Plane-wave PAW DFT in VASP 6.6.1, in r²SCAN, HSE06 and PBEsol, all on that one structure, with a cutoff of 450 eV, real-space projectors, Gaussian smearing of 0.05 eV, the Γ point, and the Coulomb kernel cut off across the vacuum. The PAW files are O, Hf_sv_GW, Br_GW and H. Each energy is the difference of two self-consistent total energies, with and without the hole (ΔSCF). The hole is spherical and has no spin, and the rest of the core is frozen. The runs have no spin. The electron leaves the slab. Our own classical correction turns the thin slab, with a hole in every cell, into a thick solid with one hole. It treats the hole as a charge in a layered dielectric (after Komsa and Pasquarello, Phys. Rev. Lett. 110, 095505, 2013), whose permittivity is the slab's own answer to a field in r²SCAN. With a hole the bands' fillings are held, with few or no empty bands, so VASP's warnings of too few bands and of their order are expected. The energy is minimised until a step gains under 3 meV, or for at most 16 steps (twice, if those still gain over 30), in PBEsol from the ground state's orbitals, and then in each other functional from the last one's. That aims at the state which grows out of the ground state, though where the hole pulls an empty level down, electrons can drift into it. Charges are Bader's, from critic2, and count the hole's own. They're only a rough guide to a shift, since a hole makes its atom's basin swell, and the border between two atoms of one element moves easily. So a species' gain of Bader electrons overstates what the hole draws from the slab, most of all where its atom is bonded to the surface. A bond here is a distance within about 0.4 Å of the sum of two covalent radii.", "scale": "The calculation gives only differences, so each functional is made to match one measured line of each element, which no shift depends on: Br 3d5/2 at 77.36 eV in HBr gas (as given by Beach, 1985); Hf 4f7/2 at 14.2 eV from the Fermi level in hafnium (as given by the X-Ray Data Booklet), with HSE06 made to match r²SCAN on HfCl4 gas instead; O 1s at 539.9 eV in H2O gas (as given by Ozaki et al., 2016). ", "known_errors": "Our lab check was on OH, water and small molecules on oxides, half of them on TiO₂. r²SCAN missed 14 measured shifts between two lines of one element in one sample by 0.30 eV on average, or 11% of their mean size (HSE06 by 0.31 eV and PBEsol by 0.29 eV), and by 1.1 at most, and had the right sign in 14 of the 14 of 0.2 eV or more. It missed 4 distances between lines of unlike elements by 0.34 eV on average, or 0.16% (HSE06 by 0.26 eV and PBEsol by 0.53 eV), and by 0.5 at most. That met our own marks. It had no case like this one, with such a species on this sort of substrate, so these values' errors may be larger. A transition metal's own line in a compound is less sure: r²SCAN missed 6 measured shifts of Ti, Cr, Fe and Co between gases by 0.45 eV on average, or 18% (HSE06 by 0.30 eV). The scale of Hf is set in a metallic crystal, and carries over to other materials less well. On such scales r²SCAN's binding energies of gases were off from measurements by -0.1 to +0.1 eV for Sn, -1.2 to -0.3 eV for Ti, -1.1 to -0.3 eV for Cr, +0.3 to +0.4 eV for Fe and +0.2 to +0.9 eV for Co (at most 0.3%), and no other element was tested. A distance between such a line and another element's has that error too, and shifts between like compounds should be surer. On the molecules by which we chose the PAW files, r²SCAN's shifts differed on average from those of all-electron PySCF, whose whole core relaxes, by 0.08 eV for Br (3%; 4 molecules; 0.01 eV in the final-state part alone), 0.04 eV for Hf (2%; 3 molecules; 0.25 eV in the final-state part alone) and 0.03 eV for O (2%; 8 molecules; 0.05 eV in the final-state part alone). In tests on a few insulators and semiconductors, a line moved by 0.03 eV on average and 0.16 at most with the holes twice as far apart, at the same coverage (21 holes, in PBEsol); by 0.03 eV on average and 0.10 at most with a thicker slab (9 holes, in PBEsol); by 0.01 eV on average and 0.08 at most with a finer k-mesh (15 holes, in PBEsol); by 0.03 eV on average and 0.13 at most with a cutoff of 600 eV and exact projectors (9 holes, in r²SCAN). Between our thin slabs of one compound, the distance of the substrate's own lines from each other varies by up to about 0.4 eV (0.7 in SrTiO₃). No shift of a surface species from a free molecule was checked against measurements, and such a one also has the error of the face's vacuum level. The lines are for this coverage, and include the field of the species in the other cells. In three PBEsol tests outside metals, a quarter of the coverage moved a line by 0.14 to 0.37 eV, or 14 to 27% of the species' change to the vacuum level. A line also depends on its structure: bonds 0.02 Å shorter moved one molecule's Hf 4f by 0.22 eV.", "substrate": {"about": "Its own lines are of a hole on one atom near the clean slab's middle, which is only 4 Å under its outermost atoms, moved by their initial-state shifts to the mean of that element's atoms there.", "binding_energy_eV": {"Hf 4f7/2": {"r²SCAN": 21.57, "HSE06": 21.54, "PBEsol": 21.24}, "O 1s": {"r²SCAN": 535.48, "HSE06": 535.48, "PBEsol": 535.65}}, "standard_deviation_of_those_atoms'_levels_in_r²SCAN_eV": {"Hf": 0.1, "O": 0.33}, "electronic_permittivity_in_the_slab's_middle_in_r²SCAN": 4.5, "change_of_the_vacuum_level_from_the_clean_face's_in_r²SCAN_eV": 0.16}, "lines": [{"line": "Br 3d5/2", "atom": "Br1", "which_is": "Br, bonded to Hf of the surface", "atoms_like_it_with_itself": 1, "bond_lengths_ang": {"surface Hf": [2.72]}, "height_over_the_clean_face's_outermost_heavy_atom_ang": 1.2, "binding_energy_eV": {"r²SCAN": 73.71, "HSE06": 73.71, "PBEsol": 73.78}, "shifts": [{"from": "free HBr's Br bonded to H", "eV": {"r²SCAN": -3.65, "HSE06": -3.65, "PBEsol": -3.58}, "initial-state_part_in_r²SCAN_eV": -1.25, "final-state_part_in_r²SCAN_eV": -2.4}], "in_r²SCAN": {"bader_charge_without_and_with_the_hole_e": [-0.7, 0.05], "species'_gain_of_bader_electrons_with_the_hole": 0.25, "correction_for_the_hole's_images_already_included_eV": 2.46}}, {"line": "Hf 4f7/2", "atom": "Hf2", "which_is": "surface Hf bonded to 6 O, and to Br of the species", "atoms_like_it_with_itself": 1, "bond_lengths_ang": {"O": [2.05, 2.12, 2.13, 2.17, 2.21, 2.22], "species Br": [2.72]}, "height_over_the_clean_face's_outermost_heavy_atom_ang": -1.3, "binding_energy_eV": {"r²SCAN": 21.65, "HSE06": 21.62, "PBEsol": 21.31}, "shifts": [{"from": "the substrate's own line", "eV": {"r²SCAN": 0.08, "HSE06": 0.09, "PBEsol": 0.07}, "initial-state_part_in_r²SCAN_eV": 0.07, "final-state_part_in_r²SCAN_eV": 0.01}], "in_r²SCAN": {"bader_charge_without_and_with_the_hole_e": [2.61, 2.7], "correction_for_the_hole's_images_already_included_eV": 2.2}}, {"line": "O 1s", "atom": "O3", "which_is": "surface O bonded to H and 2 Hf", "atoms_like_it_with_itself": 1, "bond_lengths_ang": {"H": [0.97], "Hf": [2.15, 2.17]}, "height_over_the_clean_face's_outermost_heavy_atom_ang": 0.1, "binding_energy_eV": {"r²SCAN": 536.99, "HSE06": 536.98, "PBEsol": 537.0}, "shifts": [{"from": "the substrate's own line", "eV": {"r²SCAN": 1.5, "HSE06": 1.5, "PBEsol": 1.35}, "initial-state_part_in_r²SCAN_eV": 0.42, "final-state_part_in_r²SCAN_eV": 1.08}], "in_r²SCAN": {"bader_charge_without_and_with_the_hole_e": [-1.31, -0.84], "correction_for_the_hole's_images_already_included_eV": 2.3}}], "agreement_of_the_functionals": {"shifts_whose_sign_they_agree_on": 2, "shifts_whose_sign_they_disagree_on": 0, "other_shifts_within_0.1_eV_of_zero_in_one_or_more": 1, "their_mean_span": "0.08 eV, or 4% of the shifts' mean size"}, "clean_face's_top_atoms'_binding_energies_in_r²SCAN_eV": ["O bonded to 2 Hf, 0.0 Å deep: 534.35", "Hf bonded to 6 O, 1.4 Å deep: 21.67", "O bonded to 3 Hf, 0.5 Å deep: 535.17", "Hf bonded to 7 O, 1.4 Å deep: 21.33", "O bonded to 4 Hf, 2.2 Å deep: 535.37", "O bonded to 3 Hf, 1.0 Å deep: 535.04", "O bonded to 3 Hf, 2.5 Å deep: 535.28"], "structure": {"about": "In Å, with z along the outward normal. The atoms with lines are numbered, and the rest of the species and the slab's nearest atoms follow.", "cell_ang": [[11.87, 0.0, 0.0], [-4.945, 11.033, 0.0], [0.0, 0.0, 20.0]], "atoms": ["Br1 0.00 0.00 0.00", "Hf2 -0.30 -1.10 -2.47", "O3 -1.33 3.09 -1.08", "H -1.40 2.44 -0.37", "O -2.25 -1.62 -2.12", "O 0.90 0.45 -3.29", "O 0.07 -3.11 -3.06", "Hf -2.94 4.05 -2.12", "Hf -0.16 2.26 -2.71", "O 1.72 -1.62 -1.89", "O -1.53 0.74 -2.61", "O -0.72 -1.21 -4.64", "O -1.88 3.34 -3.63", "O -1.55 5.64 -2.04", "O -4.04 2.20 -1.69", "O 0.75 4.22 -3.11", "O 1.63 2.27 -1.67", "Hf 0.41 -3.04 -5.15", "Hf -3.47 0.10 -2.36", "Hf 2.75 0.33 -2.00", "Hf 0.59 0.37 -5.43", "Hf 2.16 -3.60 -2.33", "O 1.71 -1.47 -5.34"]}, "run_times": ["the ground state of a slab in VASP, in PBEsol and then r²SCAN and then HSE06, with its answer to a field (110 atoms): 2,503 s on 16 vCPUs (AMD EPYC).", "a core hole of a slab in VASP, in PBEsol and then r²SCAN and then HSE06, 3 runs (110 atoms): 1,806 to 2,161 s each on 16 vCPUs (AMD EPYC)."]}